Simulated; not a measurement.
{"material": "amorphous SiO₂/largely crystalline HfO₂ with an oxide layer of Pm", "family": "dipole layers between amorphous silica and largely crystalline hafnia", "design": {"dopant": "Pm", "codopant": null, "share": 50}, "added_cations_1e14_per_cm2": {"Pm": 7.26}, "method": "Learned potentials made this structure. NEP89 quenched the two films, and PET-MAD relaxed them, and then, with every mass set to 25 u, melted the middle of the stack at 5000 K, held it at 3200 K for 4.5 ps, cooled it to 1400 K in 9 ps and then to 100 K, and relaxed it. r²SCAN in our DFT code at 500 eV (PAW, Γ point, dipole correction) then relaxed it for up to 12 steps, towards 0.12 eV/Å. Atoms tagged 0 stayed where the potentials put them, and those tagged 2 moved as one body. The undoped stacks' and crystalline oxides' values were calculated beforehand in our DFT code, with the same PAW files. A threshold shift is the vacuum step of a blank, which is the same stack with a layer of HfO₂, less this stack's. The learned potential is poor for open 4f shells, so it melted La in place of Pm, and only the DFT relaxation tells the two apart. There Pm is trivalent, with its 4f electrons held in the core, so their levels are left out of the gap.", "check_against_measurements": "This method missed its check: for six elements, differences between mean shifts were 0.32 V off, where 0.25 was allowed and predicting no change gives 0.44. That supports a large change's direction, and not its size. The other quantities are unchecked. No measured shift was compared for Pm.", "limits": "There is no silicon channel, gate metal or fixed charge, and the layer was put at the interface by hand. The potentials have no explicit long-range electrostatics. PET-MAD's energies favour large dipoles more than r²SCAN's do, so it probably exaggerates differences between layers. The slab's free faces can set its gap. The melt's height is fixed by an assumed volume for each oxide, which the added thickness mostly repeats.", "note": "This is one small glass. Its step scatters from glass to glass by 0.6 to 1.2 V, depending on the layer, so only the mean of many is a prediction. A state's shares are as our DFT code divides it among the atoms, and another division would give other shares.", "caution": "Some of these results are doubtful; see the notes after them.", "zero_of_the_shifts": "The blank only adds HfO₂ to HfO₂, which should shift nothing, yet its vacuum step lies 0.26 ± 0.05 V from that of the stack with no layer, for an unknown cause. So the zero of these shifts is unsure by about that much, and those from the blank were mostly more negative than the measured ones.", "threshold_shift_of_all_cells_V": {"mean": -0.532, "standard_error": 0.08, "cells": 127, "mean_from_the_stack_with_no_layer": -0.267}, "r2SCAN": {"vacuum_step_hafnia_less_silica_eV": -2.339, "slab_gap_eV": 3.892, "highest_filled_state_shares": {"O": 0.95, "Si": 0.04, "Hf": 0.0, "Pm": 0.01}, "lowest_empty_state_shares": {"O": 0.5, "Si": 0.0, "Hf": 0.49, "Pm": 0.01}, "threshold_shift_V": 1.248, "largest_force_left_eV_per_angstrom": 0.074, "dopants": {"Pm": {"effective_coordination_number": 5.4, "oxygen_bond_angstrom": 2.392, "share_of_its_oxygens_on_Si": 0.71, "share_of_its_oxygens_on_Hf": 0.35}}, "Si_O_Si_bridges": 38, "oxygens_on_one_Si": 20, "O_O_bonds": 0}, "structure_from_the_learned_potentials": {"cell_angstrom": [10.5, 10.5, 30.0], "elements": "O O O Si O O Si Si O O O O O O Si O O Si Si O O O Si O O Si Si Si Si O O O Si Si O O O O O O O O O Si O Si O O O O O O Si Si Si O Si O Si O Si O O Si O Si Si O O O O O O O Hf Hf O O O Hf O O O Hf O Hf Hf O O O O Hf O Hf O O Hf O Hf O Hf O O Hf O Hf O O O O O O Hf O O O O Hf Hf Hf O O O O O Hf O Hf O O O Hf Hf Hf O O Hf O Hf O O O O O O O Pm Pm Pm O O Pm O Pm Pm O O O O Pm O Pm O O", "tags": "01010100010011000111100111110000001010000111001100110011100000001111001121211112211112222111111121111222212212222111221122211112121121122122112111111111111111111111", "positions_angstrom": [[1.491, 1.993, 9.063], [0.942, 5.719, 12.254], [9.067, 2.102, 5.557], [1.673, 5.523, 13.756], [9.126, 8.83, 7.715], [4.41, 9.875, 15.132], [10.117, 4.784, 8.439], [3.852, 3.66, 6.726], [1.049, 8.034, 7.782], [5.165, 8.513, 10.44], [8.272, 7.332, 5.715], [5.706, 0.946, 8.284], [7.125, 1.932, 10.184], [0.409, 10.138, 9.186], [5.2, 6.271, 7.341], [8.322, 10.027, 5.52], [3.523, 3.583, 8.286], [0.67, 0.957, 10.062], [0.739, 4.49, 11.198], [6.074, 4.657, 12.804], [8.111, 3.122, 12.371], [2.605, 4.09, 5.814], [10.39, 8.672, 8.718], [1.341, 0.447, 11.473], [7.924, 4.263, 14.85], [9.423, 2.211, 11.969], [6.65, 9.088, 10.863], [7.63, 4.448, 13.259], [1.323, 4.971, 6.189], [8.034, 4.657, 5.911], [4.728, 7.453, 6.335], [4.507, 6.543, 8.788], [7.152, 0.854, 9.036], [3.943, 8.838, 6.631], [2.868, 7.644, 10.63], [4.949, 4.838, 6.637], [10.13, 4.766, 10.052], [9.481, 3.463, 7.735], [6.614, 1.457, 5.839], [8.233, 0.871, 7.816], [0.058, 4.29, 5.449], [7.324, 9.83, 9.626], [7.064, 10.482, 16.451], [3.945, 7.929, 9.475], [1.112, 4.947, 7.817], [1.286, 8.006, 6.169], [9.726, 1.654, 10.471], [3.829, 2.215, 10.509], [4.82, 10.1, 6.204], [6.773, 6.34, 7.602], [0.223, 3.249, 12.158], [10.216, 7.842, 10.075], [9.26, 3.594, 6.118], [5.319, 1.043, 6.694], [2.778, 2.935, 9.564], [6.559, 10.052, 12.145], [4.664, 0.834, 14.481], [9.29, 6.03, 7.8], [9.034, 8.709, 6.09], [0.013, 8.662, 5.441], [8.076, 6.075, 6.718], [2.578, 8.879, 5.781], [1.52, 6.485, 5.692], [8.101, 0.973, 6.194], [1.958, 3.993, 14.22], [3.878, 2.158, 16.975], [8.121, 7.3, 12.682], [8.541, 5.724, 12.75], [3.565, 8.89, 8.21], [4.25, 2.17, 6.298], [2.141, 4.143, 10.51], [9.601, 1.083, 13.095], [6.846, 5.47, 23.853], [9.745, 3.529, 19.796], [4.134, 5.707, 23.952], [4.972, 9.119, 20.2], [8.877, 6.408, 19.095], [2.693, 7.152, 21.144], [9.164, 9.424, 18.81], [4.25, 1.804, 23.992], [8.158, 0.356, 23.994], [0.017, 5.054, 17.495], [4.799, 7.132, 19.747], [8.724, 7.981, 20.301], [2.597, 2.926, 17.545], [6.915, 7.398, 23.166], [1.352, 3.663, 22.383], [5.212, 7.42, 24.385], [10.432, 3.587, 23.972], [3.259, 9.556, 19.208], [9.486, 0.984, 15.824], [2.329, 0.979, 19.093], [3.629, 7.248, 16.551], [10.458, 10.107, 16.901], [8.296, 1.397, 21.58], [6.922, 8.484, 19.65], [9.508, 9.178, 23.788], [4.232, 5.127, 18.311], [3.534, 5.535, 20.183], [1.382, 8.776, 17.744], [7.42, 8.986, 17.627], [7.974, 8.156, 24.559], [8.261, 6.28, 22.021], [9.124, 5.207, 23.546], [5.641, 2.054, 22.559], [5.792, 2.136, 19.561], [2.664, 2.214, 22.91], [4.844, 5.494, 22.138], [5.231, 8.934, 17.842], [2.28, 5.12, 23.389], [2.929, 0.096, 24.152], [8.433, 9.111, 22.077], [6.336, 3.976, 22.404], [3.05, 6.393, 13.577], [3.474, 9.735, 21.808], [0.17, 7.425, 20.685], [10.207, 6.867, 24.032], [4.123, 9.034, 23.622], [5.167, 6.862, 17.775], [3.234, 9.254, 16.656], [4.581, 3.754, 24.467], [5.442, 0.115, 24.112], [7.969, 3.394, 23.451], [6.255, 3.806, 20.455], [1.212, 10.318, 20.444], [10.484, 5.351, 19.538], [2.067, 4.214, 20.585], [9.335, 1.899, 23.329], [7.745, 1.814, 18.756], [0.156, 0.45, 23.939], [1.872, 6.294, 18.95], [9.428, 1.662, 19.828], [6.778, 0.214, 22.486], [1.697, 8.306, 19.705], [5.365, 2.483, 17.56], [2.827, 7.448, 23.848], [1.637, 0.318, 22.419], [3.494, 0.638, 17.443], [1.244, 6.925, 22.64], [5.748, 8.868, 22.219], [0.307, 1.906, 21.765], [0.025, 5.21, 21.947], [0.786, 8.894, 22.755], [6.025, 0.35, 20.477], [9.1, 8.678, 16.247], [3.932, 2.064, 15.364], [7.617, 2.205, 16.363], [2.189, 5.164, 16.791], [5.622, 2.104, 11.804], [0.354, 1.134, 18.374], [7.355, 7.638, 11.261], [1.592, 1.603, 13.727], [6.998, 7.048, 17.007], [8.001, 10.042, 14.19], [4.969, 6.755, 12.56], [6.203, 1.337, 14.278], [6.934, 7.532, 13.788], [1.584, 10.179, 15.617], [0.752, 6.192, 14.923], [9.119, 6.23, 16.041], [3.798, 0.993, 13.126], [0.978, 8.445, 11.728], [9.352, 8.291, 12.979], [3.795, 1.929, 19.933]]}, "structure_after_r2SCAN": {"cell_angstrom": [10.5, 10.5, 30.0], "elements": "O O O Si O O Si Si O O O O O O Si O O Si Si O O O Si O O Si Si Si Si O O O Si Si O O O O O O O O O Si O Si O O O O O O Si Si Si O Si O Si O Si O O Si O Si Si O O O O O O O Hf Hf O O O Hf O O O Hf O Hf Hf O O O O Hf O Hf O O Hf O Hf O Hf O O Hf O Hf O O O O O O Hf O O O O Hf Hf Hf O O O O O Hf O Hf O O O Hf Hf Hf O O Hf O Hf O O O O O O O Pm Pm Pm O O Pm O Pm Pm O O O O Pm O Pm O O", "tags": "01010100010011000111100111110000001010000111001100110011100000001111001121211112211112222111111121111222212212222111221122211112121121122122112111111111111111111111", "positions_angstrom": [[1.491, 1.993, 9.063], [0.929, 5.79, 12.156], [9.067, 2.102, 5.557], [1.698, 5.621, 13.626], [9.126, 8.83, 7.715], [4.342, 9.946, 14.89], [10.117, 4.784, 8.439], [3.852, 3.66, 6.726], [1.049, 8.034, 7.782], [5.14, 8.469, 10.468], [8.272, 7.332, 5.715], [5.706, 0.946, 8.284], [7.143, 1.917, 10.195], [0.408, 10.137, 9.179], [5.2, 6.271, 7.341], [8.322, 10.027, 5.52], [3.523, 3.583, 8.286], [0.658, 0.963, 10.039], [0.722, 4.513, 11.166], [6.078, 4.73, 12.668], [8.106, 3.192, 12.31], [2.605, 4.09, 5.814], [10.39, 8.672, 8.718], [1.315, 0.444, 11.456], [7.854, 4.347, 14.78], [9.401, 2.247, 11.904], [6.63, 9.085, 10.819], [7.622, 4.518, 13.173], [1.323, 4.971, 6.189], [8.034, 4.657, 5.911], [4.728, 7.453, 6.335], [4.507, 6.543, 8.788], [7.152, 0.854, 9.036], [3.943, 8.838, 6.631], [2.813, 7.686, 10.6], [4.949, 4.838, 6.637], [10.091, 4.765, 10.047], [9.481, 3.463, 7.735], [6.614, 1.457, 5.839], [8.233, 0.871, 7.816], [0.058, 4.29, 5.449], [7.298, 9.815, 9.579], [6.927, 10.534, 16.137], [3.915, 7.921, 9.469], [1.112, 4.947, 7.817], [1.286, 8.006, 6.169], [9.733, 1.704, 10.409], [3.864, 2.282, 10.484], [4.82, 10.1, 6.204], [6.773, 6.34, 7.602], [0.218, 3.268, 12.139], [10.194, 7.848, 10.068], [9.26, 3.594, 6.118], [5.319, 1.043, 6.694], [2.775, 2.943, 9.553], [6.561, 10.055, 12.094], [4.634, 0.883, 14.226], [9.29, 6.03, 7.8], [9.034, 8.709, 6.09], [0.013, 8.662, 5.441], [8.076, 6.075, 6.718], [2.578, 8.879, 5.781], [1.52, 6.485, 5.692], [8.101, 0.973, 6.194], [1.947, 4.099, 14.136], [3.785, 2.309, 16.63], [8.131, 7.356, 12.598], [8.577, 5.788, 12.74], [3.565, 8.89, 8.21], [4.25, 2.17, 6.298], [2.119, 4.146, 10.487], [9.536, 1.085, 12.986], [6.683, 5.639, 23.489], [9.644, 3.666, 19.449], [3.97, 5.876, 23.588], [4.848, 9.251, 19.826], [8.797, 6.579, 18.712], [2.547, 7.339, 20.802], [9.055, 9.579, 18.505], [4.087, 1.973, 23.628], [7.994, 0.524, 23.63], [-0.076, 5.16, 17.181], [4.668, 7.256, 19.412], [8.592, 8.114, 19.964], [2.494, 3.073, 17.174], [6.752, 7.566, 22.802], [1.188, 3.832, 22.019], [5.049, 7.589, 24.021], [10.268, 3.756, 23.608], [3.132, 9.698, 18.831], [9.281, 1.086, 15.599], [2.241, 1.175, 18.742], [3.491, 7.357, 16.291], [10.361, 10.272, 16.587], [8.14, 1.564, 21.215], [6.794, 8.596, 19.319], [9.345, 9.346, 23.424], [4.097, 5.239, 17.993], [3.379, 5.709, 19.839], [1.266, 8.914, 17.4], [7.338, 9.058, 17.284], [7.811, 8.324, 24.195], [8.098, 6.449, 21.657], [8.961, 5.376, 23.182], [5.478, 2.222, 22.195], [5.69, 2.305, 19.201], [2.501, 2.382, 22.546], [4.681, 5.663, 21.774], [5.125, 9.022, 17.534], [2.116, 5.288, 23.025], [2.765, 0.265, 23.788], [8.27, 9.279, 21.713], [6.172, 4.144, 22.04], [3.097, 6.439, 13.448], [3.317, 9.912, 21.445], [0.037, 7.589, 20.354], [10.044, 7.036, 23.668], [3.96, 9.202, 23.258], [5.065, 6.952, 17.445], [3.155, 9.369, 16.412], [4.418, 3.923, 24.103], [5.278, 0.283, 23.748], [7.806, 3.563, 23.087], [6.172, 3.966, 20.101], [1.096, 10.498, 20.083], [10.382, 5.489, 19.186], [1.877, 4.407, 20.223], [9.172, 2.068, 22.965], [7.631, 1.987, 18.389], [-0.007, 0.618, 23.575], [1.754, 6.462, 18.604], [9.31, 1.805, 19.466], [6.614, 0.383, 22.122], [1.548, 8.488, 19.364], [5.273, 2.658, 17.201], [2.664, 7.616, 23.484], [1.474, 0.486, 22.055], [3.456, 0.796, 17.15], [1.08, 7.093, 22.276], [5.585, 9.037, 21.855], [0.149, 2.073, 21.406], [-0.152, 5.368, 21.592], [0.622, 9.062, 22.391], [5.875, 0.5, 20.095], [9.021, 8.767, 15.951], [3.841, 2.138, 15.033], [7.446, 2.271, 16.051], [2.084, 5.302, 16.535], [5.639, 2.225, 11.728], [0.269, 1.301, 18.036], [7.364, 7.637, 11.176], [1.662, 1.701, 13.541], [6.903, 7.112, 16.682], [7.992, 10.112, 13.993], [5.019, 6.807, 12.474], [6.168, 1.442, 14.07], [6.927, 7.58, 13.686], [1.498, 10.439, 15.324], [0.758, 6.334, 14.76], [9.069, 6.348, 15.792], [3.816, 1.042, 12.857], [0.956, 8.492, 11.655], [9.349, 8.363, 12.898], [3.684, 2.149, 19.595]]}, "notes_on_the_results": {"known_limit": "Where our DFT code holds a lanthanide's 4f shell in the core, it uses pslibrary's PAW files with an added f projector. That projector was set by agreement with VASP, so a repeat in VASP isn't wholly independent. "}, "run_times": ["melt and quench of 2 cells with the learned potential PET-MAD, 64 runs (164 atoms): 2,072 to 5,028 s each on 4 vCPUs (AMD EPYC, Intel Xeon).", "r²SCAN relaxation in our DFT code, 128 runs (164 atoms): 156 to 1,005 s each on 16 vCPUs (AMD EPYC, Intel Xeon).", "HSE06 single point in our DFT code, 4 runs (164 atoms): 430 to 716 s each on 16 vCPUs (AMD EPYC, Intel Xeon)."]}